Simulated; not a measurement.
{"formula": "WRu3", "space_group": "Imm2", "property": "optical response and colour of a metal", "method": {"name": "r²SCAN", "program": "dft", "known_error": "In our tests on 21 metals, its reflectance near 633 nm missed the measured one by 4 percentage points in the median, but by 19 to 28 in copper, TiN and AuAl₂, and in an earlier test by 38 in VN."}, "notes": ["The spectrum is that of independent particles, without local fields or spin–orbit coupling. The free electrons' damping isn't calculated, but taken as 0.1 eV. The transitions between bands are smeared by 0.1 eV, and their lifetimes, which would smooth peaks and dips, are left out.", "A reflectance is a flat surface's at normal incidence, and the colour is that of its mirror reflection in daylight. They and ε are means over polarisations. The film is free-standing and has that mean ε, and the sunlight is AM1.5G. The sphere is far smaller than the wavelength, and a value for a range is a mean over photon energy.", "The lowest plasmon is taken as the first energy at which ε₁ rises through zero with an ε₂ under 2, or under 5 if that zero is sharp. The strongest peak of energy loss can lie far higher. Over 8 eV ε₁ often grazes zero, so the plasmon can be many eV wide, and another zero could have counted. Its energy hasn't been tested against measurement."], "caution": "The crystal's structure or ground state is in some doubt; see the notes after the results.", "structure": {"cell": {"a": 2.745, "b": 8.67, "c": 4.731}, "sites": [["W", "2a", 0, 0, 0], ["Ru", "2b", 0, 0.5, 0.0052], ["Ru", "4d", 0, 0.2491, 0.6708]], "relaxed_in": "r²SCAN", "starting_structure": "a calculated one from the Alexandria database"}, "values": {"unscreened_plasma_energy_of_free_electrons_eV": 6.5, "least_unscreened_plasma_energy_over_polarisations_eV": 6.03, "polarisation_of_plasmon_and_onset": "along a", "lowest_plasmon_eV": 10.85, "interband_onset_eV": null, "reflectance_percent": {"450 nm": 67, "550 nm": 65, "633 nm": 66, "650 nm": 66}, "permittivity_at_633_nm": {"ε1": 0.94, "ε2": 44}, "interband_ε2": {"0.5 eV": 109, "0.75 eV": 67, "1 eV": 45, "1.25 eV": 44, "1.5 eV": 42, "2 eV": 42, "3 eV": 30, "5 eV": 13}, "colour_CIELAB": {"L*": 85, "a*": 0, "b*": -1, "C*": 1}, "sunlight_absorbed_by_an_opaque_piece_percent": 31, "daylight_through_a_10_nm_film_percent": 9, "width_of_hyperbolic_range_eV": 0.0, "absorption_of_a_small_sphere_in_water_um2_per_um3": {"400 to 700 nm": 6.7, "700 to 1350 nm": 3.0}, "mean_interband_ε2_from_800_to_2500_nm": 57}, "ground_state": {"method": "r²SCAN", "program": "dft", "energy_above_hull_meV_per_atom": 40, "magnetic_order": "none"}, "notes_on_the_results": {"notes": ["The free electrons' plasma energy is 6.50 eV (6.8 along a, 6.6 along b and 6.0 along c). The plasmon is given for light polarised along a, where the crystal conducts best. That polarisation's ε₁ first rises through zero at 1.30 eV, but with an ε₂ of 41 that is too damped to count as a plasmon. The lowest zero that is sharp, or has little loss, is the plasmon at 10.85 eV.", "For light polarised along a, the ε₂ of the transitions between bands is already over 1 at 0.3 eV, the lowest energy that is looked at, so no onset is given. A clear window, in which it stays under 1 just above the plasmon, is looked for only where the plasmon lies under 5 eV.", "At 633 nm, by axis, ε is 0.20 + 45i along a, −12 + 43i along b and 14 + 43i along c. Depending on the polarisation, it reflects 66% along a, 70% along b and 62% along c, a contrast of 8 points.", "The absorption of a small sphere of it in water has no strong, clear peak between 0.5 and 5 eV, but rises to 33 μm² per μm³ by 5 eV. The sphere's plasmon needs ε₁ near −3.5 and a small ε₂.", "From 1.10 eV to 2.42 eV, ε₁ is negative for one polarisation and positive for another. But to count as hyperbolic it has to be larger in size than ε₂ in both, and no such range is 0.05 eV wide. Within that stretch it comes nearest at 2.03 eV, where ε is 1.0 + 43i along a, −11 + 40i along b and 13 + 45i along c.", "The remaining notes are on the crystal's structure and ground state.", "The crystal lies 40 meV per atom above another structure of this formula, one from the Materials Project in space group P6_3/mmc."]}, "run_times": {"this_property": ["r²SCAN single point with independent-particle optics (4 atoms, 1,080 k-points, 39 empty bands): 6.8 min on 4 vCPUs (AMD EPYC)."]}}